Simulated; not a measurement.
{"formula": "ZnBeS2", "space_group": "Cm", "property": "lattice thermal conductivity", "of": {"temperature_K": 300}, "method": {"name": "the phonons' Boltzmann equation with three-phonon, four-phonon and isotope scattering, and wave-like tunnelling between branches, on forces from r²SCAN", "program": "The DFT code, phono3py 4.13 and FourPhonon 1.3, with our own scripts for the force constants", "known_error": "In our test of r²SCAN near 300 K on 44 crystals that are bonded in three dimensions, it lay typically 13% above single crystals' measured values and 50% above polycrystals', and one in ten was off by a factor of 2."}, "notes": ["Zn and Be are ordered here on sites with like surroundings, over which a real sample may mix them at random. The conductivity is the ordered model's. Scattering by disorder is left out, so the disordered alloy's may be several times lower, above all where it mixes unlike masses.", "The conductivity is a mean over directions, for the perfect lattice as it is at 0 K, whether or not that survives to this temperature.", "The force constants were fitted to the forces in 178 randomly displaced supercells, with Born charges found by perturbation theory with r²SCAN.", "The strongest bonds set the cubic forces' share, which says little of a loosely held atom.", "The carriers' medians are weighted by the heat that each mode carries, and that of the free path needn't be the product of the other two. These medians follow whichever modes still carry the heat, so more scattering can raise them.", "Branches are counted from the lowest at each wavevector.", "The phonons' mesh has 1,350 wavevectors, and a listed mode's share of the heat is that of all its equivalent wavevectors together. The modes nearest Γ also stand for the longer waves that the mesh misses, so their shares, and those of the lowest frequencies, depend on the mesh.", "The grains' walls are taken to scatter every phonon. The values by axis within one grain include tunnelling.", "An element's sites are numbered in the order in which the structure lists them.", "Wavevectors q are in the reciprocal axes of the conventional cell.", "The remaining notes are on the crystal's structure and ground state.", "The gap in r²SCAN is typically 20 to 30% too narrow, by our tests."], "values": {"conductivity_W_per_m_K": 19, "conductivity_by_axis_W_per_m_K": {"a": 17, "b": 24, "c": 17}, "principal_conductivities_W_per_m_K": [16, 17, 24], "isotopically_pure_conductivity_W_per_m_K": 20, "conductivity_in_100_nm_grains_W_per_m_K": 7.5, "conductivity_by_axis_within_one_100_nm_grain_W_per_m_K": {"a": 5.4, "b": 11, "c": 6.1}, "frequency_below_which_heat_is_carried_in_100_nm_grains_cm-1": {"50%": 84, "90%": 213}, "percent_of_heat_by_the_lowest_three_branches_in_100_nm_grains": 64, "lattice_thermal_diffusivity_mm2_per_s": 9.6, "isochoric_heat_capacity_MJ_per_m3_K": 2.02, "heat_carriers": {"median_free_path_nm": 210, "median_speed_km_per_s": 3.4, "median_lifetime_ps": 58, "percent_of_heat_capacity_that_carries_half_the_heat": 0.58}, "frequency_below_which_heat_is_carried_cm-1": {"50%": 56, "90%": 143}, "percent_of_heat_by_frequency_cm-1": {"0 to 25": 10, "25 to 50": 28, "50 to 75": 30, "75 to 100": 15, "100 to 125": 4, "125 to 150": 3, "150 to 175": 2, "175 to 200": 2, "200 to 225": 2, "over 225": 3}, "percent_of_heat_by_branch": {"1": 36, "2": 25, "3": 23, "4": 3, "5": 3, "6": 1, "7 to 24": 10}, "modes_that_carry_the_most_heat": [{"branch": 1, "at": "q = (1/5, 1/15, 0)", "equivalent_wavevectors": 4, "frequency_cm-1": 29, "speed_km_per_s": 3.9, "lifetime_ps": 240, "percent_of_heat": 2.7}, {"branch": 1, "at": "q = (0, 1/15, 0)", "equivalent_wavevectors": 2, "frequency_cm-1": 19, "speed_km_per_s": 3.0, "lifetime_ps": 610, "percent_of_heat": 2.6}, {"branch": 3, "at": "q = (1/5, 1/15, 0)", "equivalent_wavevectors": 4, "frequency_cm-1": 53, "speed_km_per_s": 6.1, "lifetime_ps": 91, "percent_of_heat": 2.5}, {"branch": 3, "at": "q = (0, 1/15, 0)", "equivalent_wavevectors": 2, "frequency_cm-1": 41, "speed_km_per_s": 6.4, "lifetime_ps": 120, "percent_of_heat": 2.4}, {"branch": 1, "at": "q = (0, 1/15, 1/9)", "equivalent_wavevectors": 4, "frequency_cm-1": 27, "speed_km_per_s": 3.1, "lifetime_ps": 310, "percent_of_heat": 2.3}, {"branch": 2, "at": "q = (1/5, 0, 0)", "equivalent_wavevectors": 2, "frequency_cm-1": 20, "speed_km_per_s": 3.6, "lifetime_ps": 420, "percent_of_heat": 2.1}, {"branch": 3, "at": "q = (1/5, 0, 0)", "equivalent_wavevectors": 2, "frequency_cm-1": 40, "speed_km_per_s": 6.9, "lifetime_ps": 110, "percent_of_heat": 2.1}, {"branch": 3, "at": "q = (0, 0, 1/9)", "equivalent_wavevectors": 2, "frequency_cm-1": 39, "speed_km_per_s": 6.6, "lifetime_ps": 110, "percent_of_heat": 2.1}], "heat_capacity_weighted_anharmonic_linewidth_percent_of_frequency": 0.7, "cubic_forces_at_classical_thermal_displacements_percent_of_harmonic": 18, "four_phonon_percent_of_heat_carrying_phonons_scattering": 6, "tunnelling_percent_of_conductivity": 0}, "structure": {"cell": {"a": 11.983, "b": 3.611, "c": 6.317, "beta": 99.55}, "sites": [["Zn", "2a", 0, 0, 0], ["Zn", "2a", 0.2434, 0, 0.7345], ["Be", "2a", 0.4926, 0, 0.4851], ["Be", "2a", 0.7488, 0, 0.2483], ["S", "2a", 0.1962, 0, 0.0763], ["S", "2a", 0.4392, 0, 0.7849], ["S", "2a", 0.6717, 0, 0.5272], ["S", "2a", 0.9284, 0, 0.3209]], "relaxed_in": "r²SCAN", "starting_structure": "a calculated one from the Alexandria database"}, "ground_state": {"method": "r²SCAN", "program": "dft", "energy_above_hull_meV_per_atom": 23, "magnetic_order": "none"}, "notes_on_the_results": {"notes": ["The direction of the lowest principal value lies 38° from the normal to b and c.", "The conductivity would be 7% higher without four-phonon scattering, and 1% lower in the relaxation-time approximation.", "Our own correction for the longest sound waves, which phono3py's mesh samples poorly, gives 15% of the conductivity.", "By the fitted force constants, the lowest optical mode at Γ is 84 cm⁻¹, moving the atoms mostly along b, with 76% of its kinetic energy on Zn (41% on Zn1 and 36% on Zn2) and 23% on S (12% on S2); and the lowest mode of the waves that double the cell, at the zone-boundary point q = (1, 0, 0), is 71 cm⁻¹, moving the atoms mostly along b, with 70% of its kinetic energy on Zn (69% on Zn1) and 29% on S (24% on S2). A mode can be low because its atoms are heavy, so these shares needn't show which atom is held most loosely.", "A separate calculation of its harmonic spectrum, by frozen waves, found no imaginary mode at its own wavevectors."]}, "run_times": {"this_property": ["Drawing of randomly displaced supercells: 2 s on 4 vCPUs (AMD EPYC).", "r²SCAN single point, 126 runs: from 7 s (24 atoms, 12 k-points) to 20 s (40 atoms, 10 k-points) on 4 vCPUs (AMD EPYC), summing to 29 min.", "r²SCAN single point, 56 runs: from 5 s (32 atoms, 18 k-points) to 15 s (40 atoms, 32 k-points) on 16 vCPUs (AMD EPYC), summing to 7.3 min.", "r²SCAN DFPT permittivity and Born charges with their ground state (8 atoms, 80 k-points, further k-points of its own for the field's response): 17 s on 16 vCPUs (AMD EPYC).", "phono3py and FourPhonon, phonon Boltzmann transport with three-phonon scattering and randomly sampled four-phonon processes, after a fit of force constants to given forces (8 atoms, 1,350 three-phonon q-points): 8.7 min on 16 vCPUs (AMD EPYC).", "Together these used 6.3 vCPU-hours."]}}